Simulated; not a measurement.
{"formula": "Rb3WF6", "space_group": "P4/mnc", "property": "refractive index and optical absorption", "method": {"name": "r²SCAN+U by independent particles, moved to HSE06's gap, without excitons, local fields, phonons or spin–orbit coupling", "program": "dft", "known_error": "We have no test on magnets, and in our tests on 54 other crystals with direct gaps over 1.2 eV, it missed the refractive index measured below the gap by 3% on average."}, "notes": ["In a magnet one shift for all transitions is crude, and those within an ion's own shell, which colour many such crystals, are missing. If p, d or f levels of W form a band edge, spin–orbit coupling mixes them, which can brighten a weak or forbidden transition, though not one that parity forbids.", "Spin–orbit coupling, which is left out, may change the gap and this spectrum.", "The onsets share the error of HSE06's gap. In our one test on a magnet of a 4d or 5d metal HSE06's gap was about 2 eV wider than the measured one, and in 44 magnetic insulators of 3d metals it missed by 0.7 eV on average.", "The remaining notes are on the crystal's structure and ground state.", "The gap in r²SCAN+U may be too narrow, but a U on Mo or W can also open a gap in a crystal that is really a metal.", "The magnetic orders were compared without spin–orbit coupling, which is strong on W, and can change which is lowest.", "r²SCAN+U can choose the wrong magnetic order, or give one to a crystal that really has none."], "caution": "The crystal's structure or ground state is in some doubt; see the notes after the results.", "values": {"refractive_index_at_long_wavelengths": 1.5, "electronic_permittivity": 2.26, "refractive_index_at_589_nm": 1.51, "refractive_index_at_589_nm_by_polarisation": {"across c": 1.51, "along c": 1.52}, "birefringence_at_long_wavelengths": 0.005, "birefringence_at_589_nm": 0.005, "abbe_number": null, "onset_of_direct_absorption_at_1_per_μm_eV": 5.96, "onset_above_band_gap_eV": 3.47, "onset_of_direct_absorption_at_10_per_μm_eV": 7.9, "direct_absorption_at_589_nm_per_μm": 0, "efficiency_of_an_ideal_solar_cell_0.5_μm_thick_by_direct_absorption_percent": 0.1}, "structure": {"cell": {"a": 6.433, "c": 9.494}, "sites": [["Rb", "2a", 0, 0, 0], ["Rb", "4d", 0, 0.5, 0.25], ["W", "2b", 0, 0, 0.5], ["F", "4e", 0, 0, 0.2805], ["F", "8h", 0.2076, 0.3629, 0]], "relaxed_in": "r²SCAN+U (U = 3 eV on W)", "starting_structure": "a calculated one from the Alexandria database"}, "ground_state": {"method": "r²SCAN+U", "program": "dft", "energy_above_hull_meV_per_atom": 13, "magnetic_order": "ferromagnetic", "kind_of_order_is_decided_in_this_method": false}, "notes_on_the_results": {"notes": ["Every transition is moved down by 0.31 eV, which makes the least direct gap 2.55 eV, as in HSE06. The band gap in HSE06 is 2.49 eV, and without phonons nothing is absorbed between the two.", "The transition across r²SCAN+U's least direct gap, at Γ, is forbidden or nearly so: its Kane energy 2|p|²/m is under 0.01 eV. No transition at that point up to 3.0 eV higher has a mean Kane energy of 1 eV.", "Direct absorption that is under 1 per μm, but can still matter in a thick piece, begins at the least direct gap of 2.55 eV.", "Up to 10 eV, the mean ε₂, smoothed by 0.1 eV, has a peak of 2.4 at 9.3 eV.", "The mean index rises by 0.0080 from 656 to 486 nm, for an Abbe number of 64.4, which doesn't count, since the crystal absorbs at or near those wavelengths.", "Sunlight (AM1.5G) offers 6.3 mA/cm² above the band gap of 2.49 eV, of which a film 500 nm thick on a mirror, with no reflection at its front, absorbs 0.0 by direct transitions. With only the radiative loss of a perfect absorber with that gap, a film's efficiency would be 0.1%.", "The remaining notes are on the crystal's structure and ground state.", "The lowest calculated mixture of competing phases rests on the fitted energy of W, with which that metal's compounds are usually off by 0.1 eV for each of its atoms, and seldom by over 0.3. Alloys and other metal-rich compounds of W are left out in r²SCAN+U, and one of them might lower the mixture.", "The magnetic order is undecided, since the lowest states are too close to rank with confidence.", "The gap depends on the order: in r²SCAN+U and on the same k-points, another state, with opposed spins and no net moment, has a gap that is 0.12 eV wider."]}, "run_times": {"this_property": ["HSE06 single point, 2 runs (20 atoms, 32 k-points, spin-polarised): 35 to 50 s each on 16 vCPUs (Intel Xeon).", "PBEsol+U single point (20 atoms, 8 k-points, spin-polarised): 12 s on 4 vCPUs (Intel Xeon).", "r²SCAN+U single point with independent-particle optics (20 atoms, 96 k-points, 48-point k-mesh for the optics, 172 bands, k·p interpolation between the k-points, spin-polarised): 39 s on 16 vCPUs (Intel Xeon).", "r²SCAN+U single point with independent-particle optics (20 atoms, 96 k-points, 1 k-point for the optics, 46 empty bands, spin-polarised): 24 s on 16 vCPUs (Intel Xeon).", "Together these used 40 vCPU-minutes."]}}